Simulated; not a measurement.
{"film": "amorphous Si₂N₂O", "guest": "Os", "charge": "0", "method": "Plane-wave PAW DFT in our DFT code, at Γ, in fixed periodic cells with one added atom of the guest. Many starts were proposed by a learned potential, and r²SCAN found every structure here, with a cutoff of 330 eV, coarse grids and a held total spin. Energies are single points at those structures, with a free spin and the program's search for lower electronic states, in r²SCAN, r²SCAN+rVV10 and PBEsol at 570 eV, and in HSE06 and DD-PBE0 at 510 eV. (The cutoffs are smooth, and the program's warnings quote their upper ends, 10% higher.) Another method may prefer another site, spin or path than r²SCAN's. DD-PBE0 is PBE0 with 1/ε∞ of exact exchange, here 0.3. A full shell with a wide gap was tested for a magnetic state only in r²SCAN. There is no spin–orbit coupling, and no thermal or zero-point term. A cell's highest filled and lowest empty Kohn–Sham levels are given where they lie at the guest, shifted for its images, which can put them outside the gap.", "cells": "The film is modelled by 6 periodic cells, with no surface, which were chosen from 32 for a low energy, a wide gap and few dangling bonds. First the learned potential PET-MAD-S 1.6 quenched 1 from the melt at a median rate of about 60 K/ps, with springs to keep hot anions from pairing; learned NEP potentials quenched 5 from the melt at a median rate of about 4 K/ps and a chosen density, with springs against gas molecules, and the learned PET-MAD-S 1.6 annealed those. r²SCAN, in an earlier build of our DFT code, then aged each by keeping whichever of over 100 local disturbances lowered it, and r²SCAN+rVV10 relaxed it to zero stress. This record uses 3 of them.", "check_against_measurements": "This film and charge haven't been checked. In the method's main check, which it missed, singly charged ions' barriers in SiO₂ and As₂Se₃ were about a quarter too low. Six looser comparisons were from 56% too low to 31% too high, and four disputed or doubtful measurements were missed by factors of 2 to 9.", "known_errors": "Cells' barriers scatter by a median 21% of their mean. A missed chain leaves a barrier too high, and a missed site too low. Searched twice as hard from another seed, 11 barriers under 2.8 eV moved by a mean of 7% (37% at worst). Higher ones are usually too high: 11 moved by a mean of 12% (39% at worst), mostly downwards. The RPA, at r²SCAN's structures, differed from 113 full shells' barriers by a mean of 4%, and VASP's r²SCAN from 14 barriers by 1%. In cells four times as large, 9 barriers at charge +1 moved by a mean of 1.4%, and 3 other saddles weren't found again. Real films have rarer and deeper traps, and other defects, than a few small cells do.", "film_alone": {"atoms_in_a_cell": {"N": 44, "O": 22, "Si": 44}, "density_g_per_cm3": 2.84, "r²SCAN_permittivity_at_Γ_as_a_median_of_three_cells": {"static": 6.3, "optical": 3.3}, "gap_at_Γ_eV": {"r²SCAN": 3.74, "r²SCAN+rVV10": 3.68, "PBEsol": 3.19, "HSE06": 4.68, "DD-PBE0": 5.89}, "flaws_summed_over_these_cells": {"O with 3 bonds": 1, "Si with 5 bonds": 1, "N with 4 bonds": 1, "N with 2 bonds": 1}}, "definitions": "A cell's barrier is the highest top on the lowest chain of hops found that takes the guest from its lowest site to a site at least 10 Å away, and counts from the lowest site. The search, in r²SCAN, pulled the guest from the low sites in many directions, ran elastic bands between some of them, converged the saddles that mattered, and relaxed to both sides of each. The other methods were run only at the first site and r²SCAN's one or two highest tops, so they can miss their own highest. It's that atom's own barrier, with no field and no other defect. The charge is the whole cell's, and the barrier has no correction for its images. The film's strain energy is that of its atoms as they stand, with the guest taken away, over the untouched film. Its lasting change compares the last site with the first, each emptied and relaxed. Two of the film's atoms count as bonded up to 0.33 Å over their covalent radii's sum, unless both are Si, Ge, B or P and they share two or more N, O or C neighbours. A bond is listed as broken or made only if their distance also changes by over 0.5 Å, and a metal's contacts with metals, Si or Ge aren't listed.", "this_charge's_mean_energy_over_the_stablest_at_mid-gap_eV": {"r²SCAN": 0.11, "HSE06": 0.0}, "mean_barrier_eV": {"r²SCAN": 3.91, "r²SCAN+rVV10": 3.88, "PBEsol": 3.96, "HSE06": 3.99, "DD-PBE0": 4.0}, "methods_spread_percent_of_r²SCAN's": 3, "methods_agree_on_the_cells'_order": true, "rates": {"about": "log₁₀ of the rate a second of such a move, from each method's mean barrier, with an assumed prefactor of 10¹³ a second, no field, and the film and the charge unchanged. An error of 0.2 eV is 1.5 powers of ten at 400 °C.", "100 °C": {"r²SCAN": -39.8, "r²SCAN+rVV10": -39.4, "PBEsol": -40.5, "HSE06": -40.9, "DD-PBE0": -41.0, "r²SCAN's_slowest_and_fastest_cells": [-52.2, -24.1]}, "400 °C": {"r²SCAN": -16.3, "r²SCAN+rVV10": -16.0, "PBEsol": -16.6, "HSE06": -16.9, "DD-PBE0": -16.9, "r²SCAN's_slowest_and_fastest_cells": [-23.2, -7.6]}}, "by_cell": {"cell 1": {"search": "11 paths that a learned potential proposed, 733 pulls (175 of them drawing together atoms of the film that had lost a bond) and 27 bands met 231 sites and 67 converged saddles, in 24,404 force calls, of which the last 7,753 gained little or nothing.", "barrier_eV": {"r²SCAN": 4.17, "r²SCAN+rVV10": 4.18, "PBEsol": 4.23, "HSE06": 4.12, "DD-PBE0": 4.11}, "r²SCAN": {"lowest_site": {"film's_bonds_changed": {"broken": {"Si–N": 2}}, "neighbours_Å": "N 1.89, N 2.09, Si 2.23, Si 2.53", "guest's_Bader_charge_e": -0.05, "cell's_moment_μB": 0.0, "highest_filled_level": {"over_the_film's_valence_edge_eV": 0.62, "share_on_the_guest": 0.63}, "lowest_empty_level": {"over_the_film's_valence_edge_eV": 1.86, "share_on_the_guest": 0.54}, "film's_strain_energy_eV": 5.47, "atoms_within_3.6_Å_of_the_guest_xyz": "N 1.59 1.00 0.12; N -1.93 -0.05 0.78; Si -1.15 1.39 -1.31; Si 1.46 -0.25 -2.05; O -0.18 0.28 2.74; N 1.32 -1.88 1.69; N 0.06 2.58 -1.49; Si -1.65 -0.43 2.44; O -1.65 0.46 -2.59; Si 1.38 2.77 -0.39; Si 2.96 0.53 1.12; Si 1.15 -0.65 2.94; O 2.16 -1.73 -1.91; Si -3.12 1.17 0.61; N -2.53 2.27 -0.63; N -1.34 -2.09 2.50"}, "highest_top": {"distance_from_the_lowest_site_Å": 9.2, "film's_bonds_changed_since_then": {"made": {"Si–N": 2}}, "neighbours_Å": "O 1.99, N 2.00, Si 2.27, Si 2.30", "guest's_Bader_charge_e": -0.29, "cell's_moment_μB": 0.0, "guest's_Hirshfeld_moment_μB": 0.04, "highest_filled_level": {"over_the_film's_valence_edge_eV": 1.04, "share_on_the_guest": 0.69}, "lowest_empty_level": {"over_the_film's_valence_edge_eV": 2.6, "share_on_the_guest": 0.67}, "film's_strain_energy_eV": 3.11, "atoms_within_3.6_Å_of_the_guest_xyz": "O -0.64 0.31 1.86; N 0.83 1.23 -1.33; Si 2.23 0.08 -0.38; Si -1.91 1.05 0.73; Si -0.72 2.05 -1.28; O 2.27 -0.72 1.02; O -2.87 0.53 -0.50; N -1.53 2.66 0.23; N 2.50 -0.96 -1.72; O -1.47 1.29 -2.52; Si 2.28 2.10 -1.75; N 3.23 1.42 -0.49; Si -0.58 0.45 3.51"}, "hops": [{"top_eV": 3.02, "top_is": "the highest point of a pull or a band, as no saddle converged", "neighbours_at_the_top_Å": "N 2.09, N 2.22, O 2.30, Si 2.51, Si 2.55", "next_site_eV": 2.28, "neighbours_there_Å": "N 2.15, O 2.21, Si 2.28, O 2.32, Si 2.50", "guest_moves_Å": 0.9, "film's_largest_move_Å": 0.8}, {"top_eV": 3.59, "neighbours_at_the_top_Å": "O 2.07, Si 2.27, Si 2.28, Si 2.42, N 2.42, N 2.52, O 2.53", "next_site_eV": 3.1, "neighbours_there_Å": "N 2.10, O 2.12, O 2.13, Si 2.17, Si 2.33, Si 2.46", "guest_moves_Å": 1.3, "film's_largest_move_Å": 0.5}, {"top_eV": 3.82, "top_is": "the highest point of a pull or a band, as no saddle converged", "neighbours_at_the_top_Å": "O 2.05, N 2.05, Si 2.21, Si 2.31, O 2.38, Si 2.39, N 2.56", "next_site_eV": 2.84, "neighbours_there_Å": "N 1.89, O 2.18, N 2.20, Si 2.20, Si 2.29", "guest_moves_Å": 1.8, "film's_largest_move_Å": 1.2, "lesser_sites_passed": 1}, {"top_eV": 3.34, "neighbours_at_the_top_Å": "N 2.10, N 2.11, O 2.14, Si 2.23, Si 2.28, Si 2.50, N 2.61, O 2.67", "next_site_eV": 0.9, "neighbours_there_Å": "N 2.22, N 2.23, N 2.25, Si 2.26, Si 2.35, O 2.52", "guest_moves_Å": 2.2, "film's_largest_move_Å": 0.8, "lesser_sites_passed": 3}, {"top_eV": 4.04, "neighbours_at_the_top_Å": "O 1.86, N 1.93, Si 2.25, Si 2.29", "next_site_eV": 3.39, "neighbours_there_Å": "O 1.84, N 2.08, Si 2.23, Si 2.33, O 2.33", "guest_moves_Å": 3.8, "film's_largest_move_Å": 0.8, "lesser_sites_passed": 5}, {"top_eV": 4.17, "neighbours_at_the_top_Å": "O 1.99, N 2.00, Si 2.27, Si 2.30", "next_site_eV": 3.06, "neighbours_there_Å": "O 2.00, O 2.06, Si 2.33", "guest_moves_Å": 2.3, "film's_largest_move_Å": 1.0, "lesser_sites_passed": 2}], "film's_bonds_changed_at_the_end": {"made": {"Si–N": 2}}, "lasting_change_in_the_film_eV": 0.0}}, "cell 2": {"search": "7 paths that a learned potential proposed, 197 pulls (47 of them drawing together atoms of the film that had lost a bond) and 11 bands met 117 sites and 29 converged saddles, in 8,900 force calls, of which the last 3,897 gained little or nothing.", "barrier_eV": {"r²SCAN": 2.75, "r²SCAN+rVV10": 2.69, "PBEsol": 2.63, "HSE06": 2.94, "DD-PBE0": 3.02}, "r²SCAN": {"lowest_site": {"film's_bonds_changed": {"broken": {"Si–N": 1}}, "neighbours_Å": "N 2.03, Si 2.20, N 2.32, O 2.53, O 2.68", "guest's_Bader_charge_e": -0.14, "cell's_moment_μB": 2.0, "guest's_Hirshfeld_moment_μB": 1.62, "highest_filled_level": {"over_the_film's_valence_edge_eV": 1.23, "share_on_the_guest": 0.73}, "lowest_empty_level": {"over_the_film's_valence_edge_eV": 2.9, "share_on_the_guest": 0.68}, "film's_strain_energy_eV": 2.3, "atoms_within_3.6_Å_of_the_guest_xyz": "N 1.15 -1.37 0.95; Si 1.93 0.45 -0.96; N -1.19 0.97 -1.74; O -0.92 -1.86 -1.44; O -1.53 1.16 1.87; Si 0.02 -2.12 1.93; Si -1.70 -0.68 -2.27; O -1.31 -1.32 2.50; N 2.48 1.92 -0.08; N 1.55 0.76 -2.67; O 0.37 3.02 0.96; Si 0.12 1.76 -2.70; N 3.16 -0.77 -0.71; Si 2.66 -2.01 0.39; Si -0.90 2.69 1.89; Si -1.60 -3.03 -0.54; Si 1.32 3.20 -0.34; N -0.81 -3.30 0.95; Si -2.98 1.27 -1.47; Si -1.93 0.07 3.03"}, "highest_top": {"distance_from_the_lowest_site_Å": 3.6, "film's_bonds_changed_since_then": {"made": {"Si–N": 1}}, "neighbours_Å": "O 2.15, N 2.42, N 2.49", "guest's_Bader_charge_e": 0.18, "cell's_moment_μB": 2.0, "guest's_Hirshfeld_moment_μB": 1.82, "highest_filled_level": {"over_the_film's_valence_edge_eV": 1.6, "share_on_the_guest": 0.62}, "lowest_empty_level": {"over_the_film's_valence_edge_eV": 3.02, "share_on_the_guest": 0.77}, "film's_strain_energy_eV": 1.32, "atoms_within_3.6_Å_of_the_guest_xyz": "O 1.82 -0.84 -0.76; N -2.13 -0.46 1.06; N -1.52 1.94 0.33; Si 1.88 0.63 -1.67; O 2.12 1.76 -0.50; Si -1.98 1.57 -1.35; Si -2.37 1.17 1.69; N -0.14 -1.81 2.57; O -2.86 0.17 -1.38; O 1.86 0.08 2.61; Si -3.12 -0.93 -0.22; Si -1.68 -1.06 2.60; Si 0.45 -3.02 1.43; N 0.07 -2.16 -2.61; Si -1.05 -2.87 -1.45; O -0.99 2.16 -2.49; N 1.01 0.70 -3.23; O -2.47 -2.27 -0.83; Si 2.72 -2.13 -0.25; N -1.51 0.64 3.12; N 2.11 -2.59 1.27"}, "hops": [{"top_eV": 1.87, "neighbours_at_the_top_Å": "N 1.97, O 2.14, Si 2.24, Si 2.43", "next_site_eV": 1.51, "neighbours_there_Å": "N 1.91, O 2.18, Si 2.20", "guest_moves_Å": 1.3, "film's_largest_move_Å": 0.9}, {"top_eV": 2.37, "neighbours_at_the_top_Å": "N 2.17, Si 2.25, O 2.36, N 2.41, Si 3.12", "next_site_eV": 1.39, "neighbours_there_Å": "N 2.14, O 2.17, Si 2.49, N 2.61, Si 2.62", "guest_moves_Å": 2.2, "film's_largest_move_Å": 0.7}, {"top_eV": 2.75, "neighbours_at_the_top_Å": "O 2.15, N 2.42, N 2.49", "next_site_eV": 1.5, "neighbours_there_Å": "O 1.98, N 2.02, Si 2.40, Si 2.43", "guest_moves_Å": 2.5, "film's_largest_move_Å": 0.7, "lesser_sites_passed": 1}, {"top_eV": 2.3, "neighbours_at_the_top_Å": "N 2.28, Si 2.32, N 2.42, Si 2.46, O 2.64", "next_site_eV": 1.37, "neighbours_there_Å": "N 2.03, Si 2.23, N 2.29, N 2.40, N 2.65", "guest_moves_Å": 3.4, "film's_largest_move_Å": 0.8, "lesser_sites_passed": 3}, {"top_eV": 2.47, "neighbours_at_the_top_Å": "N 2.01, Si 2.25, O 2.27, N 2.50, Si 2.56", "next_site_eV": 1.33, "neighbours_there_Å": "N 1.88, O 2.01, Si 2.30", "guest_moves_Å": 3.4, "film's_largest_move_Å": 0.7, "lesser_sites_passed": 2}, {"top_eV": 2.6, "top_is": "the highest point of a pull or a band, as no saddle converged", "neighbours_at_the_top_Å": "N 2.17, Si 2.42, O 2.48", "next_site_eV": 2.42, "neighbours_there_Å": "O 2.27, N 2.27, Si 2.46", "guest_moves_Å": 2.2, "film's_largest_move_Å": 0.5, "lesser_sites_passed": 1}], "film's_bonds_changed_at_the_end": {"made": {"Si–N": 1}}, "lasting_change_in_the_film_eV": 0.0}}, "cell 3": {"search": "9 paths that a learned potential proposed, 1913 pulls (778 of them drawing together atoms of the film that had lost a bond) and 23 bands met 502 sites and 141 converged saddles, in 52,738 force calls, of which the last 14,411 gained little or nothing.", "barrier_eV": {"r²SCAN": 4.83, "r²SCAN+rVV10": 4.79, "PBEsol": 5.01, "HSE06": 4.9, "DD-PBE0": 4.88}, "r²SCAN": {"lowest_site": {"film's_bonds_changed": {"broken": {"Si–N": 4, "Si–O": 2}, "made": {"Si–N": 3, "Si–O": 1}}, "neighbours_Å": "N 1.87, N 1.99, Si 2.27, Si 2.30, O 2.37", "guest's_Bader_charge_e": -0.4, "cell's_moment_μB": 0, "highest_filled_level": {"over_the_film's_valence_edge_eV": 0.35, "share_on_the_guest": 0.64}, "lowest_empty_level": {"over_the_film's_valence_edge_eV": 1.53, "share_on_the_guest": 0.47}, "film's_strain_energy_eV": 5.07, "atoms_within_3.6_Å_of_the_guest_xyz": "N 1.75 0.55 -0.35; N -1.07 -1.66 0.22; Si -0.15 0.42 2.23; Si -1.38 1.79 0.40; O 0.71 -1.12 -1.96; N -1.80 0.87 1.81; Si 1.43 1.24 -1.93; Si -0.04 -2.41 1.37; N 0.42 -1.26 2.62; Si -1.69 -2.20 -1.26; Si 2.73 1.14 0.94; Si 1.12 -2.54 -1.39; N 1.25 -2.87 0.29; O 1.02 2.75 -1.43; O -0.52 3.14 0.73; N 0.29 0.99 -3.19; N -1.87 -1.21 -2.66; Si 0.93 3.40 0.03; O -2.66 2.34 -0.46"}, "highest_top": {"distance_from_the_lowest_site_Å": 7.3, "film's_bonds_changed_since_then": {"broken": {"Si–N": 1}, "made": {"Si–N": 2, "Si–O": 1}}, "neighbours_Å": "O 2.02, O 2.14, O 2.21, Si 2.31, Si 3.00", "guest's_Bader_charge_e": 0.07, "cell's_moment_μB": 0.0, "guest's_Hirshfeld_moment_μB": 0.02, "highest_filled_level": {"over_the_film's_valence_edge_eV": 0.42, "share_on_the_guest": 0.65}, "lowest_empty_level": {"over_the_film's_valence_edge_eV": 1.97, "share_on_the_guest": 0.69}, "film's_strain_energy_eV": 3.39, "atoms_within_3.6_Å_of_the_guest_xyz": "O -1.36 -1.43 0.45; O 1.54 1.48 0.14; O -1.65 0.21 -1.45; Si -1.63 -0.11 1.63; Si 1.71 -2.45 -0.28; Si -1.14 -2.75 -0.42; N 1.76 -1.68 -1.87; N -0.87 1.27 2.70; Si 1.18 2.83 -0.87; Si -3.01 0.96 -0.65; N 1.96 0.34 2.58; Si 2.74 1.15 1.31; Si -1.57 -0.96 -2.71; N -1.11 -2.45 -2.05; N 2.51 -2.12 1.07; N -3.33 0.35 0.98; N -0.37 3.18 -1.63"}, "hops": [{"top_eV": 2.15, "neighbours_at_the_top_Å": "N 1.84, N 2.07, O 2.09, Si 2.28", "next_site_eV": 0.93, "neighbours_there_Å": "N 1.81, O 1.98, Si 2.19, Si 2.33", "guest_moves_Å": 1.4, "film's_largest_move_Å": 1.9, "lesser_sites_passed": 3}, {"top_eV": 2.79, "neighbours_at_the_top_Å": "N 1.98, O 2.08, Si 2.20, Si 2.26, N 2.37", "next_site_eV": 1.45, "neighbours_there_Å": "N 1.96, O 2.18, N 2.24, Si 2.27, Si 2.33, Si 2.43", "guest_moves_Å": 1.3, "film's_largest_move_Å": 1.7, "lesser_sites_passed": 2}, {"top_eV": 2.44, "neighbours_at_the_top_Å": "N 1.87, N 2.16, Si 2.40, Si 2.42, Si 3.13", "next_site_eV": 0.96, "neighbours_there_Å": "N 1.92, N 2.18, O 2.24, Si 2.25, N 2.34, Si 2.37", "guest_moves_Å": 1.6, "film's_largest_move_Å": 0.8, "lesser_sites_passed": 1}, {"top_eV": 4.47, "neighbours_at_the_top_Å": "N 2.18, N 2.22, O 2.25, Si 2.30, Si 2.47, Si 2.65", "next_site_eV": 2.79, "neighbours_there_Å": "O 2.00, N 2.22, Si 2.26, O 2.35, O 2.37", "guest_moves_Å": 5.3, "film's_largest_move_Å": 1.8, "lesser_sites_passed": 10}, {"top_eV": 4.83, "neighbours_at_the_top_Å": "O 2.02, O 2.14, O 2.21, Si 2.31, Si 3.00", "next_site_eV": 2.0, "neighbours_there_Å": "N 2.10, O 2.12, Si 2.15, N 2.21, O 2.41, Si 2.45", "guest_moves_Å": 2.0, "film's_largest_move_Å": 2.2, "lesser_sites_passed": 3}, {"top_eV": 3.2, "neighbours_at_the_top_Å": "N 2.12, N 2.20, Si 2.21, O 2.29, N 2.63", "next_site_eV": 0.67, "neighbours_there_Å": "N 2.16, N 2.16, O 2.21, Si 2.25, Si 2.29, N 2.29, N 2.46", "guest_moves_Å": 2.1, "film's_largest_move_Å": 1.2, "lesser_sites_passed": 4}], "film's_bonds_changed_at_the_end": {"broken": {"Si–N": 1}, "made": {"Si–N": 1}}, "lasting_change_in_the_film_eV": 0.0}}}, "doubts": ["Some of these results are doubtful; see the notes after them."], "notes_on_the_results": {"doubts": ["At the lowest site in cell 3, the guest binds to or undoes a flaw of the cell's own (N with 2 bonds), which may hold some of the charge, and may be rarer in a real film.", "In the single step over the highest top in cell 3, one of the film's atoms moves 0.8 Å, and the guest only 0.4 Å. That may be what frees the guest, or a lower chain may avoid it."]}, "run_times": ["further relaxations at one charge, in r²SCAN at the searches' cutoff, in our DFT code, 3 runs (111 atoms): 65 to 168 s each on one H100.", "a stretch of the search for hops, in r²SCAN at the searches' cutoff, in our DFT code, 7 runs (111 atoms): 385 to 3,058 s each on one H100.", "searches for saddles and their ends with a learned potential, and not DFT, 6 runs (111 atoms): 389 to 639 s each on one shared H100.", "saddles from proposed paths, in r²SCAN at the searches' cutoff, in our DFT code, 3 runs (111 atoms): 259 to 307 s each on one H100.", "bands that could complete a lower chain, in r²SCAN at the searches' cutoff, in our DFT code, 2 runs (111 atoms): 27 to 65 s each on one H100.", "single points in r²SCAN, with the search for lower states, in our DFT code, 10 runs (110 to 111 atoms): 134 to 1,352 s each on 8 vCPUs (AMD EPYC 9755).", "single points in r²SCAN, then r²SCAN+rVV10, then PBEsol, with the search for lower states, in our DFT code, 8 runs (111 atoms): 169 to 920 s each on 8 vCPUs (AMD EPYC 9755).", "single points in HSE06, then DD-PBE0, with the search for lower states, in our DFT code, 8 runs (111 atoms): 35 to 99 s each on one H100.", "relaxations of the film with the guest taken out, in r²SCAN at the searches' cutoff, in our DFT code, 3 runs (110 atoms): 165 to 327 s each on 4 vCPUs (AMD EPYC 9755)."]}